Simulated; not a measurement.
{"subject": "A step of wet etching: the Si–Ge bond of Si(OH)F₂–GeH₃, attacked in water by peracetic acid, as an oxidant, with 3 further water molecules", "context": "The cluster is a free molecule that stands for one site of SiGe, with no lattice to hold it. The etchant is met in mixtures of HF, H₂O₂ and acetic acid. Clusters and etchants are crossed systematically, so this needn't be a workable etch, and one step's rate isn't a film's etch rate.", "cluster_smiles": "O[Si:1](F)(F)[GeH3:2]", "etchant_smiles": "[OH:3][O:4]C(C)=O", "numbered_atoms": "1 is the centre, 2 leaves it, and 3 or an atom like it attacks, and parts from 4. Protons on N, O, S and halogens are free to move, so the names are of the starting forms.", "total_charge": 0, "method": {"search": "A learned potential (OrbMol-v2), with a correction for the solvent that we fitted to DFT, searched at random for the complexes, intermediates and saddles, with protons passing directly or by way of the other molecules. It kept only paths on which the named etchant breaks the named bond, though a water may bind the centre too, and which leave the cluster's other bonds whole. So an attack by another of the molecules, on another bond or on a capping group may be faster. Most of that search ran on a quicker network that we taught to copy the potential, which then refined the lowest. All structures are closed shells, so no path by way of radicals, or of the solid's own electrons and holes, was searched.", "structures_and_vibrations": "B3LYP-D4 in PySCF, in a C-PCM continuum of water with SMD's radii (but at least 2 Å for metals), then converged the lowest candidates, followed each saddle downhill to both its ends by relaxations in short steps, and gave the vibrations, by differences of its forces. Its basis is def2-SVP on H to F, and def2-TZVP on heavier atoms without the main groups' f functions, with diffuse functions on N, chalcogens and halogens. Every structure, vibration and energy here is from DFT or beyond. ", "energies": "Final energies are single points by PySCF, in the def2-TZVPD basis with density fitting, in SMD's continuum of water at 25 °C, with SMD18's radii for Br and I and at least 2 Å for each metal. Elements past Kr have def2's scalar-relativistic core potentials, and there is no other relativity, no spin–orbit coupling and no counterpoise correction. The second continuum is C-PCM, with 1.2 times the van der Waals radii (1.32 Å for H, and at least 2.4 Å for metals) and no surface tensions. The values in a vacuum are on the same structures. There most ions with two or more negative charges don't bind their last electrons, which only the basis holds in. CCSD(T) is a composite estimate of its basis limit in a vacuum, with ωB97M-V's solvation energy added: Hartree–Fock in quadruple zeta, MP2's correlation extrapolated from triple and quadruple zeta (both by PySCF), and Psi4's DLPNO-CCSD(T) less its local MP2 in triple zeta, with its normal cut-offs, but for a tight one on pairs and looser ones on triples. The bases are jun-cc-pV(n+d)Z for H, B to F and Al to Cl, cc-pwCVnZ for the d block, and aug-cc-pwCVnZ less its highest diffuse shell for the heavier p block, with core potentials from Cu on. The d block's outer cores and the heavier p block's d shells are correlated, and other cores are frozen. On 14 small reactions of ours, the local approximation was 0.014 eV (0.6% of their mean size) from canonical CCSD(T) on average, and at most 0.04 eV (3%), and bound every complex a little too weakly.", "charges_and_bond_orders": "Charges, Wiberg's bond orders (both in intrinsic atomic orbitals) and frontier levels are ωB97M-V's in SMD. Atoms are numbered by their lines in that point's own structure, and angles are in degrees.", "free_energies": "A free energy adds to each method's energy the zero-point and thermal terms of a rigid rotor and harmonic oscillator, with Grimme's free-rotor entropy for soft modes, at 1 mol/L. Each state is the lowest arrangement that was found for it, with no symmetry number or entropy of conformers, so values are for one bond. Changes of conformer and of hydrogen bonds, the moves of protons away from an intermediate's centre or within the reactants' and products' complexes, and a metal's uptake of water are all taken to be fast.", "barriers_and_rates": "The barrier is the largest rise in free energy along the path, from the separate reactants, their complex, or any intermediate that is reached before that rise's top. B3LYP-D4, with estimated thermal terms, judges which minima off the path are so reached. But where such a minimum seemed deep enough to raise the barrier, and its way in lay within about 30 kJ/mol of that top, ωB97M-V at 25 °C settles it for all methods. Every method's barrier is along the path that is lowest by ωB97M-V, which needn't be its own lowest. Rates are Eyring's, with no tunnelling or recrossing. The continuum is that of pure water at 25 °C at every temperature, which is a rough stand-in for a hot or concentrated bath, and its own entropy is counted in the energy. Bringing molecules together costs a gas's entropy here, so a barrier from the separate reactants probably grows too fast with temperature, by roughly 15 kJ/mol in 100 K, and these rates give no reliable activation energy."}, "known_errors": "These calculations missed their check against measurements, in every method. On 31 measured rates of molecules in water, ωB97M-V's barriers are 13 kJ/mol (17%) off on average, which is over a hundredfold in rate. It orders 49 of 53 clearly different pairs of molecules' rates rightly, but its differences are about as far off as the measured ones are large. Against 19 etch rates of Si, Ge and their compounds, each taken as one site's barrier, it's 27 kJ/mol (30%) off, and orders only 16 of 21 clear pairs rightly, so it doesn't predict selectivities. Its 22 activation energies are 30 kJ/mol (51%) too low on average. No molecule tested an oxidation, fluoride's attack on Si, or any bond of Si or Ge but Si–O, and nothing tested HfO₂, ZrO₂, a low-k film or any III–V compound but AlN. For bonds of Ge, ωB97M-V rightly makes SiGe slower than Si in TMAH, but with a barrier 40 kJ/mol (46%) too high. That of Ge in H₂O₂ is 57 (83%) too high, which wrongly makes it slower than Si there, though it really etches far faster. In our oxidations by peroxides, ωB97M-V is on average 14 kJ/mol (about 12% of the barrier) above CCSD(T) at 100 highest saddles whose O–O is over 1.7 Å, by up to 49, but on average level with it at 292 shorter ones. So a barrier with a long O–O is probably too high, and its choice between two mechanisms with unlike O–O lengths is unreliable. The products' complex is the lowest oxidised form that was found, which may lie further steps beyond the last saddle. In our own tests, three new searches in place of the one, with an earlier and less thorough way of following them up, moved 102 barriers by 4 kJ/mol (6%) on average, 13 of them by over 10, and by at most 26. Converging and vibrating the structures again in a triple-zeta basis on every atom moved 21 smaller cases' barriers by 1.2 kJ/mol (1.4%) on average, and by at most 4. The forces leave out the grid's response. Adding it, on a finer grid, moved 34 structures' free energies by 0.3 kJ/mol on average (0.4% of a typical barrier), and by at most 3.", "separate_reactants": {"about": "The zero of every level is the cluster alone at 1 mol/L, and the etchant together with its waters at 1 mol/L, each in the continuum.", "cluster": {"centre": "Si2", "centre's_charge": 1.66, "centre's_neighbours": [{"atoms": "Si2–Ge5", "group": "GeH₃, which leaves", "length_ang": 2.372, "bond_order": 0.93, "charge": 0.19}, {"atoms": "Si2–O1", "group": "OH", "length_ang": 1.623, "bond_order": 0.81, "charge": -0.9, "hydrogen_bonds_accepted": 0, "angle_from_the_leaving_atom": 111}, {"atoms": "Si2–F3", "group": "F", "length_ang": 1.617, "bond_order": 0.62, "charge": -0.59, "hydrogen_bonds_accepted": 0, "angle_from_the_leaving_atom": 112}, {"atoms": "Si2–F4", "group": "F", "length_ang": 1.617, "bond_order": 0.62, "charge": -0.59, "hydrogen_bonds_accepted": 0, "angle_from_the_leaving_atom": 112}], "highest_filled_eV": -10.792, "lowest_empty_eV": 0.798}, "etchant_with_its_waters": {"molecules": "C₂H₄O₃ + 3 H₂O", "highest_filled_eV": -11.032}}, "mechanism": "oxidation in several steps", "lowest_path_found": [{"point": "the reactants' complex", "molecules": "GeSiH₄OF₂ + C₂H₄O₃ + 3 H₂O", "free_energy_at_25_C_kJ_per_mol": {"ωB97M-V": 21.5, "PBE0-D3(BJ)": 15.7, "r²SCAN-D4": 13.8, "LC-ωPBE-D3(BJ)": 19.7, "ωB97M-V in C-PCM": 31.2}, "energy_without_thermal_terms_by_ωB97M-V_kJ_per_mol": -34.6, "centre": "Si2", "centre's_charge": 1.66, "centre's_neighbours": [{"atoms": "Si2–Ge5", "group": "GeH₃, which leaves", "length_ang": 2.377, "bond_order": 0.92, "charge": 0.16}, {"atoms": "Si2–O1", "group": "OH", "length_ang": 1.618, "bond_order": 0.81, "charge": -0.91, "hydrogen_bonds_accepted": 1, "angle_from_the_leaving_atom": 116}, {"atoms": "Si2–F3", "group": "F", "length_ang": 1.616, "bond_order": 0.63, "charge": -0.58, "hydrogen_bonds_accepted": 0, "angle_from_the_leaving_atom": 112}, {"atoms": "Si2–F4", "group": "F", "length_ang": 1.617, "bond_order": 0.62, "charge": -0.58, "hydrogen_bonds_accepted": 0, "angle_from_the_leaving_atom": 111}]}, {"point": "saddle 1", "what": "Between the two ends of its descents, Si2–O6 forms and H23 moves from O6 to O11.", "unstable_mode_per_cm": "117i", "that_mode_mostly_changes": ["Si2–O6"], "free_energy_at_25_C_kJ_per_mol": {"ωB97M-V": 48.8, "PBE0-D3(BJ)": 46.6, "r²SCAN-D4": 36.6, "LC-ωPBE-D3(BJ)": 49.9, "ωB97M-V in C-PCM": 58.6}, "energy_without_thermal_terms_by_ωB97M-V_kJ_per_mol": -12.3, "centre": "Si2", "centre's_charge": 1.61, "centre's_neighbours": [{"atoms": "Si2–Ge5", "group": "GeH₃, which leaves", "length_ang": 2.382, "bond_order": 0.9, "charge": 0.16}, {"atoms": "Si2–O1", "group": "OH", "length_ang": 1.648, "bond_order": 0.75, "charge": -0.9, "hydrogen_bonds_accepted": 1, "angle_from_the_leaving_atom": 122}, {"atoms": "Si2–F3", "group": "F", "length_ang": 1.63, "bond_order": 0.6, "charge": -0.59, "hydrogen_bonds_accepted": 0, "angle_from_the_leaving_atom": 120}, {"atoms": "Si2–F4", "group": "F", "length_ang": 1.659, "bond_order": 0.55, "charge": -0.62, "hydrogen_bonds_accepted": 0, "angle_from_the_leaving_atom": 100}, {"atoms": "Si2–O6", "group": "O(O)", "length_ang": 2.227, "bond_order": 0.25, "charge": -0.5, "hydrogen_bonds_accepted": 1, "angle_from_the_leaving_atom": 85}], "other_changing_bonds": [{"atoms": "O6–H23", "length_ang": 1.418, "bond_order": 0.26}, {"atoms": "O11–H23", "length_ang": 1.07, "bond_order": 0.57}]}, {"point": "intermediate 1", "what": "an adduct", "molecules": "GeSiC₂H₇O₄F₂⁻ + H₃O⁺ + 2 H₂O", "free_energy_at_25_C_kJ_per_mol": {"ωB97M-V": 31.4, "PBE0-D3(BJ)": 28.2, "r²SCAN-D4": 14.8, "LC-ωPBE-D3(BJ)": 34.4, "ωB97M-V in C-PCM": 45.1}, "energy_without_thermal_terms_by_ωB97M-V_kJ_per_mol": -33.6, "centre": "Si2", "centre's_charge": 1.65, "centre's_neighbours": [{"atoms": "Si2–Ge5", "group": "GeH₃, which leaves", "length_ang": 2.41, "bond_order": 0.83, "charge": 0.12}, {"atoms": "Si2–O1", "group": "OH", "length_ang": 1.69, "bond_order": 0.66, "charge": -0.85, "hydrogen_bonds_accepted": 1, "angle_from_the_leaving_atom": 125}, {"atoms": "Si2–F3", "group": "F", "length_ang": 1.646, "bond_order": 0.59, "charge": -0.6, "hydrogen_bonds_accepted": 0, "angle_from_the_leaving_atom": 124}, {"atoms": "Si2–F4", "group": "F", "length_ang": 1.709, "bond_order": 0.49, "charge": -0.65, "hydrogen_bonds_accepted": 0, "angle_from_the_leaving_atom": 89}, {"atoms": "Si2–O6", "group": "O(O)", "length_ang": 1.783, "bond_order": 0.52, "charge": -0.55, "hydrogen_bonds_accepted": 0, "angle_from_the_leaving_atom": 84}]}, {"point": "saddle 2", "what": "Between the two ends of its descents, Ge5–O6 forms, Si2–Ge5 breaks and O6–O7 breaks.", "unstable_mode_per_cm": "458i", "that_mode_mostly_changes": ["O6–O7", "Ge5–O6"], "free_energy_at_25_C_kJ_per_mol": {"ωB97M-V": 63.0, "PBE0-D3(BJ)": 48.4, "r²SCAN-D4": 10.6, "LC-ωPBE-D3(BJ)": 81.9, "ωB97M-V in C-PCM": 70.9}, "energy_without_thermal_terms_by_ωB97M-V_kJ_per_mol": -2.2, "centre": "Si2", "centre's_charge": 1.72, "centre's_neighbours": [{"atoms": "Si2–Ge5", "group": "GeH₃, which leaves", "length_ang": 2.486, "bond_order": 0.67, "charge": 0.17}, {"atoms": "Si2–O1", "group": "OH", "length_ang": 1.678, "bond_order": 0.68, "charge": -0.86, "hydrogen_bonds_accepted": 1, "angle_from_the_leaving_atom": 128}, {"atoms": "Si2–F3", "group": "F", "length_ang": 1.681, "bond_order": 0.52, "charge": -0.62, "hydrogen_bonds_accepted": 0, "angle_from_the_leaving_atom": 87}, {"atoms": "Si2–F4", "group": "F", "length_ang": 1.637, "bond_order": 0.59, "charge": -0.6, "hydrogen_bonds_accepted": 0, "angle_from_the_leaving_atom": 122}, {"atoms": "Si2–O6", "group": "O(O)", "length_ang": 1.716, "bond_order": 0.6, "charge": -0.55, "hydrogen_bonds_accepted": 1, "angle_from_the_leaving_atom": 74}], "other_changing_bonds": [{"atoms": "Ge5–O6", "length_ang": 2.608, "bond_order": 0.17}, {"atoms": "O6–O7", "length_ang": 1.644, "bond_order": 0.72}]}, {"point": "the products' complex", "molecules": "GeSiH₄O₂F₂ + C₂H₄O₂ + 3 H₂O", "free_energy_at_25_C_kJ_per_mol": {"ωB97M-V": -460.8, "PBE0-D3(BJ)": -445.5, "r²SCAN-D4": -453.7, "LC-ωPBE-D3(BJ)": -455.5, "ωB97M-V in C-PCM": -452.4}, "energy_without_thermal_terms_by_ωB97M-V_kJ_per_mol": -525.0, "centre": "Si2", "centre's_charge": 2.04, "centre's_neighbours": [{"atoms": "Si2–Ge5", "group": "GeH₃(O), which leaves", "length_ang": 3.203, "bond_order": 0, "charge": 0.83}, {"atoms": "Si2–O1", "group": "OH", "length_ang": 1.599, "bond_order": 0.83, "charge": -0.93, "hydrogen_bonds_accepted": 0}, {"atoms": "Si2–F3", "group": "F", "length_ang": 1.603, "bond_order": 0.63, "charge": -0.58, "hydrogen_bonds_accepted": 0}, {"atoms": "Si2–F4", "group": "F", "length_ang": 1.606, "bond_order": 0.62, "charge": -0.58, "hydrogen_bonds_accepted": 0}, {"atoms": "Si2–O6", "group": "O(Ge)", "length_ang": 1.6, "bond_order": 0.8, "charge": -0.98, "hydrogen_bonds_accepted": 1}]}], "barrier": {"at_25_C_kJ_per_mol": {"ωB97M-V": 63.0, "PBE0-D3(BJ)": 48.4, "r²SCAN-D4": 36.6, "LC-ωPBE-D3(BJ)": 81.9, "ωB97M-V in C-PCM": 70.9}, "range_over_the_methods_kJ_per_mol": 45.3, "that_range_as_percent_of_ωB97M-V's_barrier": 72, "by_ωB97M-V_it_runs": "from the separate reactants to saddle 2", "its_parts_by_ωB97M-V_kJ_per_mol": {"energy_in_a_vacuum": 12.4, "the_continuum": -14.6, "zero_point_energy": 6.8, "thermal_enthalpy": -2.8, "minus_T_times_entropy": 61.2}, "the_same_rise_by_the_structures'_B3LYP-D4_kJ_per_mol": 38.8}, "rates": [{"celsius": 25, "barrier_by_ωB97M-V_kJ_per_mol": 63.0, "log10_of_the_rate_per_second_with_1_mol_per_L_of_etchant": {"ωB97M-V": 1.7, "PBE0-D3(BJ)": 4.3, "r²SCAN-D4": 6.4, "LC-ωPBE-D3(BJ)": -1.5, "ωB97M-V in C-PCM": 0.4}, "log10_of_the_dilute_rate_constant_from_the_separate_reactants_by_ωB97M-V_L_per_mol_s": 1.7}, {"celsius": 80, "barrier_by_ωB97M-V_kJ_per_mol": 74.5, "log10_of_the_rate_per_second_with_1_mol_per_L_of_etchant": {"ωB97M-V": 1.8, "PBE0-D3(BJ)": 4.0, "r²SCAN-D4": 5.8, "LC-ωPBE-D3(BJ)": -0.9, "ωB97M-V in C-PCM": 0.7}}], "net_reaction": {"about": "That bond's reaction with the neutral reagent, between separate molecules in the continuum with no explicit water, each at 1 mol/L but for water, which is pure. The path's own products may differ from these, as by taking up water. Against eight measured equilibria, ωB97M-V's net reactions are 28 kJ/mol (109%) too favourable for the four in which HF replaces a borate's OH, and 6 (47%) off on average for the rest.", "smiles": "CC(=O)OO + O[Si](F)(F)[GeH3] >> CC(=O)O + O[Si](F)(F)[O][GeH3]", "free_energy_at_25_C_kJ_per_mol": {"ωB97M-V": -474.9, "PBE0-D3(BJ)": -453.7, "r²SCAN-D4": -459.2, "LC-ωPBE-D3(BJ)": -469.4, "CCSD(T)": -482.0, "ωB97M-V in C-PCM": -471.7}, "energy_without_thermal_terms_by_ωB97M-V_kJ_per_mol": -480.4}, "other_saddles_or_held_points": {"about": "These are the structures' own B3LYP-D4 energies, with no thermal terms, above the reactants' complex. None is on the paths above.", "list": [{"between": ["intermediate 1", "an adduct"], "is_a_saddle": true, "energy_kJ_per_mol": 24.3, "changing_bonds_ang": ["O–H 1.18", "O–H 1.24"]}, {"between": ["the products' complex", "an adduct"], "is_a_saddle": true, "energy_kJ_per_mol": 41.6, "changing_bonds_ang": ["O–H 1.11", "Si–Ge 2.49", "Ge–O 2.60", "O–O 1.67", "O–H 1.33"]}]}, "starts_in_the_search": 8411, "series": ["Si–GeH₃, with OH or F on the centre, in which what changes is the number of F groups on the centre", "Si(OH)F₂–GeH₃ with each etchant"], "structures_ang": {"the separate cluster": ["O -0.766 1.639 -0.743", "Si 0.452 0.703 -0.219", "F 1.569 0.578 -1.382", "F 1.257 1.480 0.949", "Ge -0.346 -1.411 0.504", "H -0.629 2.544 -1.069", "H 0.843 -2.242 1.009", "H -1.022 -2.110 -0.685", "H -1.358 -1.182 1.636"], "the reactants' complex": ["O -1.483 -0.151 -1.403", "Si -0.098 -0.073 -2.235", "F -0.512 0.326 -3.745", "F 0.732 1.228 -1.754", "Ge 1.253 -2.028 -2.179", "O -0.350 0.136 2.343", "O 0.762 0.599 1.566", "C 1.773 -0.296 1.546", "C 2.924 0.235 0.745", "O 1.720 -1.370 2.107", "O -1.615 -1.692 0.676", "O -2.739 2.158 -0.482", "O -1.981 2.115 2.113", "H -1.552 -0.779 -0.606", "H 2.658 -1.699 -2.708", "H 1.334 -2.527 -0.730", "H 0.593 -3.097 -3.066", "H -2.279 2.174 1.165", "H 2.759 1.266 0.415", "H 3.831 0.175 1.365", "H 3.064 -0.418 -0.130", "H -1.154 -1.139 1.348", "H -0.974 0.945 2.253", "H -1.565 2.970 2.309", "H -2.358 1.335 -0.862", "H -1.046 -2.468 0.554", "H -3.697 2.075 -0.603"], "saddle 1": ["O -0.170 1.874 -1.056", "Si -0.588 0.792 -2.226", "F -2.156 0.351 -2.146", "F -0.813 1.895 -3.445", "Ge 1.003 -0.639 -3.272", "O -0.629 -0.738 -0.608", "O 0.546 -1.404 -0.125", "C 1.368 -0.657 0.620", "C 2.505 -1.466 1.162", "O 1.194 0.534 0.833", "O -2.054 -0.089 1.325", "O -0.659 -0.461 3.499", "O -2.203 2.459 0.822", "H 0.275 1.452 -0.279", "H 2.329 -0.610 -2.487", "H 0.496 -2.091 -3.315", "H 1.288 -0.170 -4.713", "H -3.053 2.741 0.450", "H 2.525 -2.480 0.744", "H 3.446 -0.941 0.943", "H 2.389 -1.520 2.256", "H -2.174 0.913 1.195", "H -1.438 -0.405 0.509", "H -0.592 -1.402 3.727", "H 0.257 -0.178 3.341", "H -1.520 -0.230 2.175", "H -1.571 2.468 0.070"], "intermediate 1": ["O 0.065 1.812 -1.132", "Si 0.211 0.616 -2.317", "F 1.772 0.444 -2.810", "F -0.088 1.725 -3.582", "Ge -1.605 -0.751 -3.118", "O 0.375 -0.664 -1.086", "O 1.503 -0.471 -0.172", "C 1.389 -1.203 0.937", "C 2.614 -1.073 1.796", "O 0.426 -1.905 1.200", "O -2.143 -0.990 0.844", "O 0.381 1.434 3.017", "O -1.266 1.401 1.028", "H -0.065 2.711 -1.472", "H -1.223 -1.392 -4.474", "H -2.065 -1.897 -2.190", "H -2.842 0.139 -3.385", "H -0.625 1.401 1.822", "H 3.217 -1.986 1.663", "H 3.219 -0.200 1.522", "H 2.305 -1.016 2.849", "H -1.667 0.452 0.945", "H -1.267 -1.443 0.851", "H 0.014 1.898 3.787", "H 0.592 0.542 3.337", "H -2.505 -1.159 -0.041", "H -0.721 1.576 0.183"], "saddle 2": ["O 0.667 0.457 -2.207", "Si 0.290 1.806 -1.283", "F 0.118 2.838 -2.598", "F 1.669 2.527 -0.774", "Ge -1.956 2.565 -0.537", "O -0.034 0.950 0.169", "O 1.164 -0.083 0.615", "C 1.080 -0.458 1.874", "C 0.138 0.242 2.803", "O 1.809 -1.398 2.213", "O 2.145 -2.919 -0.116", "O -1.674 -1.370 0.025", "O 0.231 -2.021 -1.565", "H 0.819 0.613 -3.151", "H -2.911 2.307 -1.727", "H -1.831 4.094 -0.343", "H -2.605 1.975 0.728", "H -1.331 -0.460 0.153", "H -0.897 0.037 2.491", "H 0.286 1.330 2.746", "H 0.296 -0.119 3.825", "H 2.041 -3.860 0.100", "H 2.122 -2.442 0.748", "H -0.576 -1.879 -0.948", "H -2.539 -1.263 -0.403", "H 0.477 -1.079 -1.854", "H 1.001 -2.391 -0.985"], "the products' complex": ["O 1.474 -0.881 2.047", "Si 0.449 -1.792 1.222", "F 0.390 -3.203 1.979", "F 1.025 -2.152 -0.233", "Ge -2.476 -1.458 -0.037", "O -1.025 -1.189 1.075", "O 1.877 0.710 -1.599", "C 0.730 0.490 -1.996", "C 0.429 -0.345 -3.206", "O -0.343 0.967 -1.402", "O -0.023 2.473 0.684", "O -1.513 1.147 2.571", "O 2.463 1.295 0.968", "H 1.873 -0.042 1.663", "H -1.904 -1.996 -1.350", "H -3.351 -2.470 0.711", "H -3.103 -0.068 -0.144", "H 2.353 1.137 -0.005", "H 1.350 -0.774 -3.619", "H -0.275 -1.145 -2.932", "H -0.065 0.281 -3.965", "H 0.891 2.281 0.978", "H -1.414 0.276 2.132", "H -0.599 2.074 1.383", "H -2.464 1.334 2.542", "H -0.147 1.550 -0.583", "H 3.398 1.503 1.117"]}, "run_times": ["search by a learned potential (OrbMol-v2) plus a model of solvation (27 atoms): 735 s on 32 vCPUs (AMD EPYC).", "convergence of saddles, with the descents to their ends, by B3LYP-D4 in C-PCM water, in PySCF, 4 runs (27 atoms): 959 to 1,140 s each on 8 vCPUs (AMD EPYC, Intel Xeon).", "relaxation of the lowest candidates by B3LYP-D4 in C-PCM water, in PySCF, 4 runs (27 atoms): 40 to 578 s each on 8 vCPUs (AMD EPYC, Intel Xeon).", "vibrations by B3LYP-D4 in C-PCM water, in PySCF, 5 runs (27 atoms): 532 to 795 s each on 32 vCPUs (AMD EPYC, Intel Xeon).", "def2-TZVPD single points in PySCF, in four functionals in SMD water, and in ωB97M-V also in C-PCM and a vacuum, 8 runs (27 atoms): 601 to 968 s each on 8 vCPUs (AMD EPYC, Intel Xeon).", "search by a learned potential (OrbMol-v2) plus a model of solvation, 4 runs (8 to 10 atoms): 22 to 279 s each on 4 vCPUs (AMD EPYC).", "relaxation of the lowest candidates by B3LYP-D4 in C-PCM water, in PySCF, 5 runs (8 to 18 atoms): 30 to 246 s each on 4 vCPUs (AMD EPYC, Intel Xeon).", "vibrations by B3LYP-D4 in C-PCM water, in PySCF, 4 runs (8 to 10 atoms): 50 to 242 s each on 4 vCPUs (AMD EPYC, Intel Xeon).", "search by a learned potential (OrbMol-v2) plus a model of solvation (18 atoms): 634 s on 16 vCPUs (AMD EPYC).", "vibrations by B3LYP-D4 in C-PCM water, in PySCF (18 atoms): 214 s on 16 vCPUs (AMD EPYC).", "def2-TZVPD single points in PySCF, in four functionals in SMD water, and in ωB97M-V also in C-PCM and a vacuum, 5 runs (8 to 18 atoms): 44 to 325 s each on 4 vCPUs (AMD EPYC)."]}